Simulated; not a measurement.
{"formula": "CeYbAl2O6", "space_group": "Imm2", "property": "a calculation that gave no result", "of": {"calculation": "a hybrid functional", "settings": {"hybrid": "HSE06"}}, "method": {"name": "a hybrid functional, for the crystal as relaxed in r²SCAN+U (U = 1 eV on Ce)", "program": "dft"}, "notes": ["The remaining notes are on the crystal's structure and ground state.", "r²SCAN binds trivalent Yb too weakly, by about 0.6 eV for each Yb atom beyond its usual error, and divalent YbCl₂ by 0.4, in our tests against measurement. It also puts Yb's filled 4f levels too high, which narrows the gap of a compound of divalent Yb or closes it.", "r²SCAN+U can choose the wrong magnetic order, or give one to a crystal that really has none."], "caution": "The crystal's structure or ground state is in some doubt; see the notes after the results.", "structure": {"cell": {"a": 5.255, "b": 7.452, "c": 5.284}, "sites": [["Ce", "2a", 0, 0, 0], ["Yb", "2b", 0, 0.5, 0.0179], ["Al", "4d", 0, 0.2506, 0.5045], ["O", "2a", 0, 0, 0.4339], ["O", "2b", 0, 0.5, 0.5864], ["O", "8e", 0.2455, 0.2911, 0.2487]], "relaxed_in": "r²SCAN+U (U = 1 eV on Ce)", "starting_structure": "a guess, made by putting other elements into another crystal's structure, and relaxing or resizing it with learned potentials"}, "ground_state": {"method": "r²SCAN+U", "program": "dft", "energy_above_hull_meV_per_atom": 17, "magnetic_order": "antiferromagnetic"}, "notes_on_the_results": {"notes": ["The electrons did not reach self-consistency.", "The remaining notes are on the crystal's structure and ground state.", "An order of the f orbitals shifts atoms by up to 0.05 Å, which is averaged out in the structure that is given.", "The crystal comes out as a metal with its U, which suits insulators: a U favours moments, and an order of charges or orbitals that would open a gap can be missed."]}, "run_times": {"this_calculation": ["HSE06 single point with band energies, with its SCF unconverged, 4 runs (20 atoms, 75 k-points, bands at 8 k-points, spin-polarised): 74 s to 9.3 min each on 16 vCPUs, summing to 22 min.", "PBEsol+U single point, with its SCF unconverged, 2 runs (20 atoms, 18 k-points, spin-polarised): 3.0 to 12 min each on 4 vCPUs (Intel Xeon).", "PBEsol+U single point, 2 runs (20 atoms, 18 k-points, spin-polarised): 12 to 13 min each on 4 vCPUs (Intel Xeon).", "PBEsol+U search for the lowest filling of the orbitals (20 atoms, 18 k-points, spin-polarised, light settings): 14 min on 4 vCPUs (Intel Xeon).", "Together these used 9.3 vCPU-hours."]}}